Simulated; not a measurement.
{"formula": "SrCaZn2F8", "space_group": "I-4", "property": "lattice thermal conductivity", "of": {"temperature_K": 300}, "method": {"name": "the phonons' Boltzmann equation with three-phonon, four-phonon and isotope scattering, and wave-like tunnelling between branches, on forces from r²SCAN", "program": "The DFT code, phono3py 4.13 and FourPhonon 1.3, with our own scripts for the force constants", "known_error": "In our test of r²SCAN near 300 K on 7 crystals with such strongly damped phonons, it was typically a factor of 1.4 from the measured value, and mostly too low."}, "notes": ["Sr and Ca are ordered here on sites with like surroundings, over which a real sample may mix them at random. The conductivity is the ordered model's. Scattering by disorder is left out, so the disordered alloy's may be several times lower, above all where it mixes unlike masses.", "The conductivity is a mean over directions, for the perfect lattice as it is at 0 K, whether or not that survives to this temperature.", "The force constants were fitted to the forces in 118 randomly displaced supercells, with Born charges found by perturbation theory with r²SCAN.", "The strongest bonds set the cubic forces' share, which says little of a loosely held atom.", "The carriers' medians are weighted by the heat that each mode carries, and that of the free path needn't be the product of the other two. These medians follow whichever modes still carry the heat, so more scattering can raise them.", "Branches are counted from the lowest at each wavevector.", "The phonons' mesh has 810 wavevectors, and a listed mode's share of the heat is that of all its equivalent wavevectors together. The modes nearest Γ also stand for the longer waves that the mesh misses, so their shares, and those of the lowest frequencies, depend on the mesh. The four-phonon rates are sampled at random, so the lifetime and share of a mode that is scattered mostly that way can be far off.", "Tunnelling between branches is in the conductivity, and is left out of the shares of the heat and of the medians.", "An element's sites are numbered in the order in which the structure lists them.", "Wavevectors q are in the reciprocal axes of the conventional cell.", "The remaining notes are on the crystal's structure and ground state.", "The gap of a halide in r²SCAN is typically 25 to 35% too narrow, by our tests."], "caution": "Some of these results are doubtful; see the notes after them.", "structure": {"cell": {"a": 5.352, "c": 11.311}, "sites": [["Sr", "2a", 0, 0, 0], ["Ca", "2c", 0, 0.5, 0.25], ["Zn", "2b", 0, 0, 0.5], ["Zn", "2d", 0, 0.5, 0.75], ["F", "8g", 0.1619, 0.258, 0.4096], ["F", "8g", 0.1804, 0.756, 0.8332]], "relaxed_in": "r²SCAN", "starting_structure": "a calculated one from the Alexandria database"}, "values": {"conductivity_W_per_m_K": 1.6, "conductivity_by_axis_W_per_m_K": {"a": 1.8, "b": 1.8, "c": 1.4}, "isotopically_pure_conductivity_W_per_m_K": 1.6, "conductivity_in_100_nm_grains_W_per_m_K": 1.5, "conductivity_by_axis_within_one_100_nm_grain_W_per_m_K": {"a": 1.6, "b": 1.6, "c": 1.2}, "frequency_below_which_heat_is_carried_in_100_nm_grains_cm-1": {"50%": 49, "90%": 208}, "percent_of_heat_by_the_lowest_three_branches_in_100_nm_grains": 64, "lattice_thermal_diffusivity_mm2_per_s": 0.61, "isochoric_heat_capacity_MJ_per_m3_K": 2.68, "heat_carriers": {"median_free_path_nm": 6.2, "median_speed_km_per_s": 2.4, "median_lifetime_ps": 2.4, "percent_of_heat_capacity_that_carries_half_the_heat": 0.95}, "frequency_below_which_heat_is_carried_cm-1": {"50%": 44, "90%": 184}, "percent_of_heat_by_frequency_cm-1": {"0 to 50": 57, "50 to 100": 20, "100 to 150": 9, "150 to 200": 4, "200 to 250": 3, "250 to 300": 2, "over 300": 4}, "percent_of_heat_by_branch": {"1": 26, "2": 23, "3": 20, "4": 3, "5": 3, "6": 3, "7 to 36": 22}, "modes_that_carry_the_most_heat": [{"branch": 3, "at": "q = (1/9, 0, 0)", "equivalent_wavevectors": 4, "frequency_cm-1": 36, "speed_km_per_s": 5.2, "lifetime_ps": 8.2, "percent_of_heat": 5.1}, {"branch": 2, "at": "q = (1/9, 0, 1/5)", "equivalent_wavevectors": 8, "frequency_cm-1": 25, "speed_km_per_s": 2.7, "lifetime_ps": 16, "percent_of_heat": 4.3}, {"branch": 3, "at": "q = (0, 0, 1/5)", "equivalent_wavevectors": 2, "frequency_cm-1": 29, "speed_km_per_s": 4.8, "lifetime_ps": 18, "percent_of_heat": 3.9}, {"branch": 3, "at": "q = (1/9, 0, 1/5)", "equivalent_wavevectors": 8, "frequency_cm-1": 44, "speed_km_per_s": 4.7, "lifetime_ps": 4.8, "percent_of_heat": 3.9}, {"branch": 1, "at": "q = (1/9, 0, 0)", "equivalent_wavevectors": 4, "frequency_cm-1": 11, "speed_km_per_s": 3.7, "lifetime_ps": 11, "percent_of_heat": 3.6}, {"branch": 2, "at": "q = (1/9, 0, 0)", "equivalent_wavevectors": 4, "frequency_cm-1": 16, "speed_km_per_s": 2.4, "lifetime_ps": 17, "percent_of_heat": 2.3}, {"branch": 2, "at": "q = (1/9, 1/9, 1/5)", "equivalent_wavevectors": 8, "frequency_cm-1": 30, "speed_km_per_s": 2.5, "lifetime_ps": 9.6, "percent_of_heat": 2.1}, {"branch": 1, "at": "q = (1/9, 1/9, 1/5)", "equivalent_wavevectors": 8, "frequency_cm-1": 25, "speed_km_per_s": 2.8, "lifetime_ps": 7.3, "percent_of_heat": 2.0}], "heat_capacity_weighted_anharmonic_linewidth_percent_of_frequency": 6.6, "cubic_forces_at_classical_thermal_displacements_percent_of_harmonic": 25, "four_phonon_percent_of_heat_carrying_phonons_scattering": 20, "tunnelling_percent_of_conductivity": 34}, "ground_state": {"method": "r²SCAN", "program": "dft", "energy_above_hull_meV_per_atom": 20, "magnetic_order": "none"}, "notes_on_the_results": {"notes": ["The conductivity would be 19% higher without four-phonon scattering, and 1% lower in the relaxation-time approximation.", "Our own correction for the longest sound waves, which phono3py's mesh samples poorly, gives 9% of the conductivity.", "The grains' walls are taken to scatter every phonon. The conductivity in grains includes 0.57 W/(m K) of tunnelling, which was calculated again with the walls' scattering added to the modes' widths. The values by axis within one grain include tunnelling.", "Tunnelling isn't calculated again for the mean values without four-phonon scattering and with one isotope of each element, but is held at 0.57 W/(m K).", "By the fitted force constants, the lowest optical mode at Γ is 73 cm⁻¹, moving the atoms mostly perpendicular to c, with 83% of its kinetic energy on F (53% on F1 and 30% on F2) and 12% on Zn; and the lowest mode of the waves that double the cell, at q = (1/2, 0, 1/2), is 33 cm⁻¹, with 46% of its kinetic energy on F (27% on F1 and 19% on F2), 37% on Zn (19% on Zn2 and 18% on Zn1) and 11% on Sr. Under 40 cm⁻¹ the fit can be off by tens of cm⁻¹, and can hide a weak instability. A mode can be low because its atoms are heavy, so these shares needn't show which atom is held most loosely.", "At 300 K its phonons are strongly damped. Heat then also shifts their frequencies, which is left out, and can change the value by a third or more.", "A separate calculation of its harmonic spectrum, by frozen waves, found no imaginary mode at its own wavevectors."]}, "run_times": {"this_property": ["Drawing of randomly displaced supercells: 2 s on 4 vCPUs (Intel Xeon).", "r²SCAN single point, 98 runs: from 7 s (36 atoms, 4 k-points) to 26 s (48 atoms, 2×2×2 k-mesh) on 4 vCPUs (AMD EPYC), summing to 30 min.", "r²SCAN single point, 24 runs: from 5 s (60 atoms, 6 k-points) to 14 s (60 atoms, 12 k-points) on 16 vCPUs, summing to 3.6 min.", "r²SCAN DFPT permittivity and Born charges with their ground state (12 atoms, 75 k-points, further k-points of its own for the field's response): 9 s on 16 vCPUs (AMD EPYC).", "phono3py and FourPhonon, phonon Boltzmann transport with three-phonon scattering and randomly sampled four-phonon processes, after a fit of force constants to given forces (12 atoms, 810 three-phonon q-points): 4.4 min on 16 vCPUs (Intel Xeon).", "Together these used 4.1 vCPU-hours."]}}